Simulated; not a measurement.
{"formula": "BaZn2As2", "space_group": "Pnma", "property": "point defect", "of": {"defect": "Pr on Ba's site"}, "method": {"name": "HSE06 supercell at one k-point, with the atoms held where r²SCAN left them after a search in PBEsol, and corrected for its size, with the 4f electrons of Pr held in the core, as many as Pr³⁺ has", "program": "VASP 6.6.1, with our DFT code for the band gap and the permittivities, and pydefect 0.10.1 for the correction", "known_error": "This sort of defect wasn't checked systematically, but donors' levels deeper than 0.1 eV were 0.3 eV from measured ones on average, and anion vacancies' 0.5 eV; any level at which the 4f shell of Pr gains or loses an electron is missing, and so is any charge that needs one."}, "notes": ["Only the nearest neighbours are listed, so longer bonds may be left out.", "A shallow level's depth isn't the hybrid's own, since the model takes its mass and permittivity from the study in r²SCAN."], "caution": "Some of these results are doubtful; see the notes after them.", "values": {"host_band_gap_eV": 0.78, "stable_charges": [1, 0], "further_charges_may_be_stable": true, "transition_levels": [{"charges": "+1/0", "above_valence_band_eV": 0.78, "below_conduction_band_eV": 0.0, "kind": "shallow donor"}]}, "structure": {"cell": {"a": 10.032, "b": 4.246, "c": 10.874}, "sites": [["Ba", "4c", 0.247, 0.25, 0.3262], ["Zn", "4c", 0.048, 0.25, 0.6172], ["Zn", "4c", 0.099, 0.25, 0.0505], ["As", "4c", 0.3504, 0.25, 0.0399], ["As", "4c", 0.4788, 0.25, 0.6595]], "relaxed_in": "r²SCAN", "starting_structure": "a measured one from the Crystallography Open Database"}, "ground_state": {"method": "r²SCAN", "program": "our DFT code", "energy_above_hull_meV_per_atom": 0, "magnetic_order": "none"}, "notes_on_the_results": {"notes": ["Charges from +1 to −1 were calculated, in a supercell of 60 atoms whose images lie 10.0 Å apart. There, at one mean-value k-point, away from Γ, VASP relaxed ten defect structures with PBEsol, and then, with r²SCAN, the best at each charge that the defect held. A relaxation stops, often at its first step in the second functional, once it is predicted to gain under 4 meV more in the first or 8 meV in the second, and that gain is counted. One that runs out of steps may have up to 50 meV left. The size correction (after Kumagai and Oba) uses a static permittivity of 19 to 24 by axis, from our DFT code's perturbation theory with r²SCAN. That functional gives this crystal a direct gap of only 0.54 eV, so the permittivity is a rough one, from a coarse k-mesh that avoids the points of high symmetry.", "VASP then ran HSE06 on two of the defect's structures and on the perfect cell, with the atoms held. Those are the states that were stable in r²SCAN or might become so, and the hybrid hasn't tested any other charge. The valence-band top is the perfect cell's highest level, moved by r²SCAN's step from its k-point to the true top, and the gap of 0.8 eV is HSE06's by our DFT code.", "As the Fermi level rises through the gap, the defect's charge goes from +1 to 0. (+1/0) is shallow: no deeper state of its electron was found, and a hydrogen-like model with a calculated band mass of 0.34 free-electron masses binds it by under 0.01 eV. No negative state was found to be stable in the gap.", "Counting from the valence-band top, the study from r²SCAN's energies, in the same gap, has (+1/0) shallow, under 0.01 eV from the conduction-band bottom by a hydrogen-like model.", "At a charge of +1, it has 7 As at 3.11 to 3.55 Å and 9 Zn at 3.33 to 3.81 Å, where Ba had 7 As at 3.28 to 3.60 Å and 9 Zn at 3.35 to 3.78 Å.", "The 4f electrons of Pr are held in the core, so any band edge, level or trapping that they would bring is left out. At a charge of −1 the extra electrons spread widely from each of the search's usual starting structures that settled in PBEsol, whose conduction band lies too low. So four distorted starting structures were relaxed again at a k-point where that band lies 0.58 eV higher. None gave a settled structure with those electrons localised in the gap. A DX centre isn't ruled out.", "The remaining notes are on the crystal's structure and ground state.", "Learned potentials relaxed some other structures of this formula and put them higher, and DFT didn't calculate them, so one may still be lower.", "At its size, the gap in r²SCAN is typically 20 to 40% too narrow, by our tests, and can be under half the real one."]}, "run_times": {"this_property": ["Our DFT code, r²SCAN single point (20 atoms, 24 k-points): 17 s on 4 vCPUs (Intel Xeon 6975P-C).", "Our DFT code, HSE06 single point (20 atoms, 32 k-points): 1.8 min on 32 vCPUs (AMD EPYC).", "Our DFT code, r²SCAN single point with band energies (20 atoms, 63 k-points, bands at 4 k-points): 18 s on 4 vCPUs (AMD EPYC 9R45).", "Our DFT code, r²SCAN DFPT permittivity and Born charges with their ground state (20 atoms, 20 k-points): 46 s on one H100 GPU.", "Our DFT code, r²SCAN DFPT Γ-point phonons with their ground state (20 atoms, 20 k-points): 24 min on 16 vCPUs (AMD EPYC).", "pydefect, finite-size charge corrections, 11 runs: 2 to 3 s each on 4 vCPUs (AMD EPYC), summing to 32 s.", "Its runs, timed or not, include those on the perfect crystal, and the semilocal search for the defect's structures."]}}